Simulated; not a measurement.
{"material": "Sc2Ir5SiB2", "space_group": "P4/mbm (127)", "method": "Plane-wave PAW DFT in our DFT code, on a perfect, fully ordered crystal, which may really be disordered, or stable only at another pressure or temperature. The main method, r²SCAN, relaxed it at 0 K within its space group, and searched its primitive cell for a lower electronic or magnetic state. Its Fermi surface is in r²SCAN, PBEsol, LAK (the meta-GGA of Lebeda, Aschebrock and Kümmel), HSE06 and r²SCAN with spin–orbit coupling, all from that structure and any moments, with no further search. Spin–orbit coupling is left out unless it's named. The interpolated bands were cut into sheets at a row of energies, for a thermal mean at 295 K, and Chambers's formula was summed over the electrons' semiclassical orbits on them, without magnetic breakdown. Except in any section on phonons, the scattering isn't calculated. Every state is assumed to have either the same mean free path λ or the same relaxation time, whose size then cancels from the weak-field Hall coefficient. In r²SCAN with spin–orbit coupling the sheets are the program's coarser ones, since the run with the usual ones failed. The Hall tensors for assumed scattering in r²SCAN with spin–orbit coupling, at 295 K, and any bands' parts of them, come instead from further runs, in which our own code summed the weak-field limit of Chambers's formula over the sheets' triangles, with no orbits. Those sheets were cut at the usual accuracy, though in r²SCAN with spin–orbit coupling without the program's optional refinement.", "definitions": "The Hall tensor R is that of E = (R B) × J, and is negative for electrons. Its mean is a third of its trace. The Hall density is 1/|eR|, from that mean, and counts the carriers only for a single round pocket. ρλ is the resistivity times an equal path, and its mean is that of the mean conductivity. The Hall mobility is the size of the mean R over the mean resistivity, so in an anisotropic metal it mixes directions. It's left out where the anisotropy is extreme, or puts it above the mobility for every choice of axes. The ballistic conductance is per area of the named plane. x lies along a, y in the plane of a and b, and z at right angles to both.", "tests": "Our tests, as shares of a Hall tensor's largest component (or of 0.5e-10 m³/C, if that is more), for assumed scattering: in the main method, finer meshes and sheets moved about 4,000 metals' tensors at 0 K by a median 0.3%, about one in 100 by over 10%, and the worst by 56%. Our own sum over the triangles stands in for the orbits where the usual sheets failed, where ρλ differs over tenfold between directions, or where the tensors at 0 and 295 K lie very far apart. In PBEsol, VASP with BoltzTraP2 repeated 131 cells of up to 8 atoms within a median 2.5% for equal paths and 5% for equal times, though a tenth were over about 20% off, and the worst 73%. The finer settings moved the mean transverse magnetoresistance at 100 T nm by a median 0.3% of itself and up to 20%, where it's over 0.001%. HSE06's k-mesh is twice as coarse as the others', and neither it nor the phonons' meshes were tested.", "lab_check": "Our Hall coefficients missed their lab check, which was fixed beforehand for equal paths. In 15 nonmagnetic compounds at room temperature, two of them silicides and none an aluminide, the main method's differed from the measured ones by a median 59%, with one sign wrong, and 5 of 14 elements' signs were wrong too. For equal times the compounds' differed by 57%, with no sign wrong. With the phonons' own scattering they differed by 39%, with no sign wrong, in the 14 that gave a value. Most of the measurements are of films or were read off figures, and three doubtful ones were left out. Other studies of three of our worst misses, which we looked for only afterwards, differ from those used by up to tenfold and lie nearer to ours, so these figures may overstate our errors up to twofold.", "doubts": ["Some of these results are doubtful; see the notes after them."], "with_the_phonons'_scattering": "Its phonons weren't calculated, so its stability is unchecked too.", "Hall_coefficient_at_295_K_for_assumed_scattering_1e-10_m3_C": {"r²SCAN": {"equal_mean_free_paths": {"field along a": -2.23, "field along c": -15.2, "mean": -6.56}, "equal_relaxation_times": {"field along a": -1.74, "field along c": -24.9, "mean": -9.45}}, "PBEsol": {"equal_mean_free_paths": {"field along a": -1.72, "field along c": -16.5, "mean": -6.64}, "equal_relaxation_times": {"field along a": -1.66, "field along c": -24.9, "mean": -9.41}}, "LAK": {"equal_mean_free_paths": {"field along a": -2.92, "field along c": -12.9, "mean": -6.24}, "equal_relaxation_times": {"field along a": -2.27, "field along c": -26.4, "mean": -10.3}}, "HSE06": {"equal_mean_free_paths": {"field along a": -3.33, "field along c": -13.0, "mean": -6.57}, "equal_relaxation_times": {"field along a": -2.62, "field along c": -25.8, "mean": -10.4}}, "r²SCAN with spin–orbit coupling": {"equal_mean_free_paths": {"field along a": -3.95, "field along c": -17.6, "mean": -8.49}, "equal_relaxation_times": {"field along a": -2.4, "field along c": -33.6, "mean": -12.8}}}, "its_mean_for_equal_paths": {"sign": "All 5 methods with a value have it negative, though they share that assumption.", "range_across_methods_1e-10_m3_C": 2.25, "as_percent_of_their_mean_size": 33.0}, "from_that_mean": {"r²SCAN": {"sign": "as of electrons", "Hall_density_1e22_per_cm3": 0.952, "Hall_density_per_atom": 0.125}, "PBEsol": {"sign": "as of electrons", "Hall_density_1e22_per_cm3": 0.939, "Hall_density_per_atom": 0.123}, "LAK": {"sign": "as of electrons", "Hall_density_1e22_per_cm3": 1.0, "Hall_density_per_atom": 0.131, "Hall_mobility_for_each_nm_of_path_cm2_V_s": 2.71}, "HSE06": {"sign": "as of electrons", "Hall_density_1e22_per_cm3": 0.951, "Hall_density_per_atom": 0.125, "Hall_mobility_for_each_nm_of_path_cm2_V_s": 2.8}, "r²SCAN with spin–orbit coupling": {"sign": "as of electrons", "Hall_density_1e22_per_cm3": 0.735, "Hall_density_per_atom": 0.0964, "Hall_mobility_for_each_nm_of_path_cm2_V_s": 3.61}}, "by_band_in_r²SCAN_for_equal_paths": {"about": "The bands near the Fermi level, upwards in energy, but for those with next to no part. Two that a screw axis sticks together on a face of the zone count as one.", "bands": [{"percent_of_the_conductivity": 36.3, "part_of_the_mean_Hall_coefficient_1e-10_m3_C": -3.51}, {"percent_of_the_conductivity": 31.9, "part_of_the_mean_Hall_coefficient_1e-10_m3_C": -0.535}, {"percent_of_the_conductivity": 27.9, "part_of_the_mean_Hall_coefficient_1e-10_m3_C": -0.236}, {"percent_of_the_conductivity": 3.9, "part_of_the_mean_Hall_coefficient_1e-10_m3_C": -2.27}]}, "magnetoresistance": {"about": "The rise of the resistivity in a field, in % and to no finer than 0.001, for equal paths. It depends only on the field times the path. A mean is over fields and currents along x, y and z. These values have no lab check.", "transverse_mean": {"r²SCAN": {"100 T nm": 1.8, "1000 T nm": 41.0}, "PBEsol": {"100 T nm": 1.7, "1000 T nm": 41.0}, "LAK": {"100 T nm": 1.8, "1000 T nm": 38.0}, "HSE06": {"100 T nm": 1.9, "1000 T nm": 39.0}, "r²SCAN with spin–orbit coupling": {"100 T nm": 3.3, "1000 T nm": 75.0}}, "longitudinal_mean": {"r²SCAN": {"100 T nm": 1.5, "1000 T nm": 30.0}, "PBEsol": {"100 T nm": 1.1, "1000 T nm": 27.0}, "LAK": {"100 T nm": 1.5, "1000 T nm": 29.0}, "HSE06": {"100 T nm": 1.7, "1000 T nm": 32.0}, "r²SCAN with spin–orbit coupling": {"100 T nm": 1.1, "1000 T nm": 16.0}}, "in_r²SCAN_at_100_T_nm": {"field along x": {"current along x": 2.2, "current along y": 4.3, "current along z": 0.31}, "field along y": {"current along x": 4.3, "current along y": 2.2, "current along z": 0.31}, "field along z": {"current along x": 0.76, "current along y": 0.76, "current along z": 0.02}}}, "Fermi_surface": {"r²SCAN": {"rho_lambda_1e-16_ohm_m2": {"along a": 62.8, "along c": 9.89, "mean": 22.6}, "mean_speed_1e5_m_s": 5.17, "ballistic_conductance_1e15_S_m2": {"(001)": 0.569, "(100)": 0.172, "(110)": 0.172, "(101)": 0.539, "(111)": 0.514}}, "PBEsol": {"rho_lambda_1e-16_ohm_m2": {"along a": 61.8, "along c": 9.93, "mean": 22.5}, "mean_speed_1e5_m_s": 4.99, "ballistic_conductance_1e15_S_m2": {"(001)": 0.567, "(100)": 0.171, "(110)": 0.171, "(101)": 0.537, "(111)": 0.512}}, "LAK": {"rho_lambda_1e-16_ohm_m2": {"along a": 63.3, "along c": 10.1, "mean": 23.0}, "mean_speed_1e5_m_s": 4.92, "ballistic_conductance_1e15_S_m2": {"(001)": 0.559, "(100)": 0.172, "(110)": 0.175, "(101)": 0.53, "(111)": 0.505}}, "HSE06": {"rho_lambda_1e-16_ohm_m2": {"along a": 69.9, "along c": 10.0, "mean": 23.4}, "mean_speed_1e5_m_s": 5.71, "ballistic_conductance_1e15_S_m2": {"(001)": 0.557, "(100)": 0.163, "(110)": 0.165, "(101)": 0.528, "(111)": 0.503}}, "r²SCAN with spin–orbit coupling": {"rho_lambda_1e-16_ohm_m2": {"along a": 76.4, "along c": 9.87, "mean": 23.5}, "mean_speed_1e5_m_s": 4.6, "ballistic_conductance_1e15_S_m2": {"(001)": 0.559, "(100)": 0.15, "(110)": 0.15, "(101)": 0.53, "(111)": 0.505}}}, "at_0_K": {"Hall_coefficient_1e-10_m3_C": {"r²SCAN": {"equal_mean_free_paths": {"field along a": -2.08, "field along c": -16.9, "mean": -7.02}, "equal_relaxation_times": {"field along a": -1.37, "field along c": -25.0, "mean": -9.25}}}, "largest_change_of_a_component_with_finer_meshes_and_sheets_in_r²SCAN": {"equal_mean_free_paths": {"1e-10_m3_C": 0.14, "percent_of_the_largest_component": 0.8}, "equal_relaxation_times": {"1e-10_m3_C": 0.14, "percent_of_the_largest_component": 0.6}}}, "copper_calculated_likewise": {"Hall_coefficient_at_295_K_1e-10_m3_C": {"with_the_phonons'_scattering": {"r²SCAN": -0.399, "PBEsol": -0.389, "RPBE": -0.477}, "equal_mean_free_paths": {"r²SCAN": -0.357, "PBEsol": -0.358, "LAK": -0.35, "HSE06": -0.375}, "equal_relaxation_times": {"r²SCAN": -0.452, "PBEsol": -0.453, "LAK": -0.444, "HSE06": -0.472}}, "transverse_magnetoresistance_at_100_T_nm_percent": {"r²SCAN": 0.027, "PBEsol": 0.027, "LAK": 0.027, "HSE06": 0.028}}, "structure_in_r²SCAN": {"conventional_cell": {"lengths_A": [9.1878, 9.1878, 3.1081], "angles_deg": [90.0, 90.0, 90.0]}, "primitive_vectors_A": [[9.1878, 0.0, 0.0], [0.0, 9.1878, 0.0], [0.0, 0.0, 3.1081]], "fractional_sites": [["Sc", 0.1753, 0.6753, 0.0], ["Sc", 0.8247, 0.3247, 0.0], ["Sc", 0.3247, 0.1753, 0.0], ["Sc", 0.6753, 0.8247, 0.0], ["Ir", 0.0, 0.5, 0.5], ["Ir", 0.5, 0.0, 0.5], ["Ir", 0.0704, 0.2123, 0.5], ["Ir", 0.9296, 0.7877, 0.5], ["Ir", 0.7877, 0.0704, 0.5], ["Ir", 0.2123, 0.9296, 0.5], ["Ir", 0.4296, 0.7123, 0.5], ["Ir", 0.5704, 0.2877, 0.5], ["Ir", 0.7123, 0.5704, 0.5], ["Ir", 0.2877, 0.4296, 0.5], ["Si", 0.0, 0.0, 0.0], ["Si", 0.5, 0.5, 0.0], ["B", 0.3762, 0.8762, 0.0], ["B", 0.6238, 0.1238, 0.0], ["B", 0.1238, 0.3762, 0.0], ["B", 0.8762, 0.6238, 0.0]]}, "notes_on_the_results": {"doubts": ["In HSE06 the program warned of a possible lower state, with a gap or unpaired spins, though true metals can get that warning too. None was searched for.", "In r²SCAN its ρλ differs 6.3-fold between directions, so a polycrystal's Hall coefficient can lie far from this mean."]}, "run_times": ["r²SCAN relaxation of the crystal, with a search for lower electronic states, in our DFT code (20 atoms): 953 s on 32 vCPUs (Intel Xeon).", "r²SCAN Fermi sheets at 295 K, with their orbits in a magnetic field, in our DFT code (20 atoms): 551 s on 16 vCPUs (AMD EPYC).", "r²SCAN Fermi sheets at 0 K, with their orbits in a magnetic field, in our DFT code, 2 runs (20 atoms): 54 to 79 s each on 16 vCPUs (AMD EPYC, Intel Xeon).", "PBEsol Fermi sheets at 295 K, with their orbits in a magnetic field, in our DFT code (20 atoms): 175 s on 16 vCPUs (Intel Xeon).", "LAK Fermi sheets at 295 K, with their orbits in a magnetic field, in our DFT code (20 atoms): 121 s on 16 vCPUs (AMD EPYC).", "HSE06 Fermi sheets at 295 K, with their orbits in a magnetic field, in our DFT code (20 atoms): 359 s on 16 vCPUs (Intel Xeon).", "r²SCAN with spin–orbit coupling Fermi sheets at 295 K, with their orbits in a magnetic field, in our DFT code, in which at least one calculation stopped for want of memory: 555 s on 16 vCPUs (Intel Xeon).", "r²SCAN with spin–orbit coupling Fermi sheets at 295 K, with their orbits in a magnetic field, in our DFT code (20 atoms): 107 s on 16 vCPUs (AMD EPYC).", "r²SCAN with spin–orbit coupling Fermi sheets at 295 K, for the sum over their triangles, in our DFT code (20 atoms): 398 s on 16 vCPUs (Intel Xeon)."]}